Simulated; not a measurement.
{"formula": "KPu(SO4)2", "space_group": "P-1", "property": "effective masses", "method": {"name": "r²SCAN without spin–orbit coupling or phonons, as the bare bands' conductivity masses, averaged over each edge's carriers at 300 K", "program": "The DFT code and BoltzTraP2 26.3.1"}, "notes": ["A carrier's mass is the harmonic mean over directions.", "The distance to the next band is the least at one k-point, among the states within 0.1 eV of the edge.", "A density-of-states mass is that of one band with both spins which would hold as many carriers.", "The moments are held in their order, which a real crystal may have lost at 300 K. Another order, even of nearly the same energy, can halve or double a heavy mass.", "Values are capped at 50 mₑ. A heavier mass is only rough, and the interpolation's noise can make it far too light.", "In reality an actinide's 5f bands are much changed by spin–orbit coupling and by correlation, which are left out, so the figures for any edge that is made of them are only a rough guide.", "Coordinates of k are in the reciprocal axes of the conventional cell.", "The remaining notes are on the crystal's structure and ground state.", "A partly filled 5f shell has several states in r²SCAN, and a calculation can end in one that is up to 0.1 eV per atom above the lowest, with another gap and another ranking of the magnetic orders.", "r²SCAN puts the filled 5f levels of plutonium too high and the empty ones too low, so the real gap may be much wider than r²SCAN's, as it was by 1.5 to 2 eV in our tests of three dioxides.", "With spin–orbit coupling a gap in r²SCAN is usually too narrow, so it needn't be nearer the real one than the gap without.", "r²SCAN can choose the wrong magnetic order, or give one to a crystal that really has none."], "caution": "Some of these results are doubtful; see the notes after them.", "values": {"electron_mass_mₑ": "over 50", "electron_masses_by_direction_mₑ": {"at 27° from [1−1−1]": 39, "at 13° from [1−11]": "over 50", "at 19° from [111]": "over 50"}, "electron_density_of_states_mass_mₑ": 15, "effective_density_of_conduction_states_at_300_K_per_cm3": 1.4e+21, "conduction_bottom_at": "zone-boundary point k = (0.5, 0.5, 0.5)", "distance_to_the_next_conduction_band_of_its_spin_eV": 0.0, "distance_to_the_conduction_bottom_of_the_other_spin_eV": 1.63, "hole_mass_mₑ": "over 50", "hole_masses_by_direction_mₑ": {"at 27° from the normal to the bc plane": "over 50", "at 18° from [1−11]": "over 50", "at 16° from b": "over 50"}, "hole_density_of_states_mass_mₑ": 25, "effective_density_of_valence_states_at_300_K_per_cm3": 3.1e+21, "valence_top_at": "zone-boundary point k = (0.5, 0.5, 0)", "distance_to_the_next_valence_band_of_its_spin_eV": 0.0, "distance_to_the_valence_top_of_the_other_spin_eV": 2.62}, "structure": {"cell": {"a": 5.399, "b": 6.962, "c": 8.429, "alpha": 86.39, "beta": 87.75, "gamma": 88.07}, "sites": [["K", "2i", 0.2438, 0.1521, 0.3169], ["Pu", "2i", 0.1871, 0.315, 0.8007], ["S", "2i", 0.2606, 0.6708, 0.4274], ["S", "2i", 0.2798, 0.8028, 0.9515], ["O", "2i", 0.0343, 0.8008, 0.4174], ["O", "2i", 0.1178, 0.6425, 0.9156], ["O", "2i", 0.169, 0.8837, 0.0968], ["O", "2i", 0.2433, 0.5369, 0.299], ["O", "2i", 0.2644, 0.574, 0.5868], ["O", "2i", 0.2885, 0.9496, 0.818], ["O", "2i", 0.4652, 0.2746, 0.0212], ["O", "2i", 0.4843, 0.7878, 0.3978]], "relaxed_in": "r²SCAN", "starting_structure": "a guess, made by putting other elements into another crystal's structure, and relaxing or resizing it with learned potentials"}, "ground_state": {"method": "r²SCAN", "program": "dft", "energy_above_hull_meV_per_atom": 0, "magnetic_order": "ferromagnetic", "kind_of_order_is_decided_in_this_method": false}, "notes_on_the_results": {"notes": ["Electrons, whose edge lies at the zone-boundary point k = (0.5, 0.5, 0.5): 39.1 mₑ at 27° from [1−1−1], 67 at 13° from [1−11] and 190 at 19° from [111], with a harmonic mean of 66. Their density-of-states mass, that of one band with both spins which would hold as many carriers as all their valleys do, is 14.9 mₑ. At the edge's own wavevector, the next band of its spin lies 0.09 eV higher. Among the states within 0.1 eV of the edge, that vertical distance falls to zero. The other spin's edge lies about 1.63 eV higher.", "The valence band comes within 0.02 eV of its top at the zone-boundary point k = (0.5, 0.5, 0.5) too.", "Holes, whose edge lies at the zone-boundary point k = (0.5, 0.5, 0): 130 mₑ at 27° from the normal to the bc plane, 290 at 18° from [1−11] and 390 at 16° from b, with a harmonic mean of 220. Their band comes within 0.02 eV of that edge at the zone-boundary point k = (0.5, 0.5, 0.5), where the gap counts as direct. Their density-of-states mass, that of one band with both spins which would hold as many carriers as all their valleys do, is 24.6 mₑ. At the edge's own wavevector, the next band of its spin lies 0.02 eV lower. Among the states within 0.1 eV of the edge, that vertical distance falls to zero. The other spin's edge lies about 2.62 eV lower.", "The gap of these bands, 0.83 eV, is well under HSE06's, 3.58, so their edges may be other states than the real ones, or have other shapes.", "The remaining notes are on the crystal's structure and ground state.", "The ground state's moments on plutonium are the spins alone, without the orbital moments that spin–orbit coupling brings. The real moments on plutonium, and their order, may be quite different, or they may vanish.", "The magnetic order is undecided, since the lowest states are too close to rank with confidence."], "on_the_method": {"known_error": "We have no test on magnets or on bands as narrow as its electrons' and holes', whose masses depend strongly on the functional, and whose real carriers often hop as small polarons."}}, "run_times": {"this_property": ["r²SCAN single point with band energies, 5 runs (24 atoms, 120 k-points, spin-polarised): from 86 s (bands at 82 k-points) to 3.3 min (bands at 80 k-points) on 16 vCPUs, summing to 11 min.", "BoltzTraP2, band interpolation and Boltzmann transport (24 atoms, 8 bands, 122 irreducible k-points): 3 s on 4 vCPUs (AMD EPYC).", "Together these used 2.8 vCPU-hours."]}}